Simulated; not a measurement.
{"formula": "SrB2Se6", "space_group": "Cmce", "property": "refractive index and optical absorption", "method": {"name": "r²SCAN+rVV10 by independent particles, moved to HSE06's gap, without excitons, local fields, phonons or spin–orbit coupling", "program": "dft", "known_error": "In our tests on 54 crystals with direct gaps over 1.2 eV, it missed the refractive index measured below the gap by 3% on average, while Abbe numbers were about a quarter too high, and absorption near the edge was often only half the measured."}, "notes": ["The onsets share the error of HSE06's gap. In our tests on 150 semiconductors to which it gave 1 to 4 eV, HSE06 missed the measured gap by 0.3 eV on average, and was up to about 1 eV too narrow in ionic ones.", "Coordinates of k are in the reciprocal axes of the conventional cell.", "The remaining notes are on the crystal's structure and ground state.", "The gap in r²SCAN+rVV10 is typically 20 to 30% too narrow, by our tests."], "caution": "The crystal's structure or ground state is in some doubt; see the notes after the results.", "values": {"refractive_index_at_long_wavelengths": 2.44, "electronic_permittivity": 5.96, "refractive_index_at_589_nm": 2.62, "refractive_index_at_589_nm_by_polarisation": {"along a": 2.8, "along b": 2.49, "along c": 2.56}, "birefringence_at_long_wavelengths": 0.247, "birefringence_at_589_nm": 0.311, "abbe_number": null, "onset_of_direct_absorption_at_1_per_μm_eV": 2.87, "onset_above_band_gap_eV": 0.52, "onset_of_direct_absorption_at_10_per_μm_eV": 3.15, "direct_absorption_at_589_nm_per_μm": 0, "efficiency_of_an_ideal_solar_cell_0.5_μm_thick_by_direct_absorption_percent": 6.5}, "structure": {"cell": {"a": 12.615, "b": 6.89, "c": 10.098}, "sites": [["Sr", "4a", 0, 0, 0], ["B", "8d", 0.3933, 0, 0], ["Se", "8f", 0, 0.0897, 0.3537], ["Se", "16g", 0.1915, 0.2122, 0.5893]], "relaxed_in": "r²SCAN+rVV10", "starting_structure": "a guess, made by putting other elements into another crystal's structure, and relaxing or resizing it with learned potentials"}, "ground_state": {"method": "r²SCAN+rVV10", "program": "dft", "energy_above_hull_meV_per_atom": 21, "magnetic_order": "none"}, "notes_on_the_results": {"notes": ["Every transition is moved up by 0.64 eV, which makes the least direct gap 2.53 eV, as in HSE06. The band gap in HSE06 is 2.35 eV, and without phonons nothing is absorbed between the two.", "The transition across r²SCAN+rVV10's least direct gap, at the zone-boundary point k = (1, 0, 0), is weak: its Kane energy 2|p|²/m is 0.24 eV, as a mean over polarisations (0.00 along a, 0.71 along b and 0.00 along c). The first transition at that point whose mean Kane energy is 1 eV or more lies 0.72 eV higher.", "Direct absorption that is under 1 per μm, but can still matter in a thick piece, begins at the least direct gap of 2.53 eV.", "The polarisations' onsets lie close together: their spread, from where one reaches 1 per μm to where all do, is 0.04 eV.", "Up to 10 eV, the mean ε₂, smoothed by 0.1 eV, has peaks of 6.4 at 4.9 eV and 8.3 at 6.8 eV.", "The mean index rises by 0.1844 from 656 to 486 nm, for an Abbe number of 8.8, which doesn't count, since the crystal absorbs at or near those wavelengths.", "Sunlight (AM1.5G) offers 8.2 mA/cm² above the band gap of 2.35 eV, of which a film 500 nm thick on a mirror, with no reflection at its front, absorbs 3.5 by direct transitions. With only the radiative loss of a perfect absorber with that gap, a film's efficiency would be 6.5%.", "The remaining notes are on the crystal's structure and ground state.", "The crystal's strongest bonds, judged by their lengths, formed layers before its relaxation, and now form a three-dimensional network."]}, "run_times": {"this_property": ["HSE06 single point with band energies (18 atoms, 32 k-points, bands at 2 k-points): 31 s on 16 vCPUs (AMD EPYC).", "r²SCAN+rVV10 single point with independent-particle optics (18 atoms, 48 k-points, 203 bands, k·p interpolation between the k-points): 2.1 min on 4 vCPUs (AMD EPYC).", "r²SCAN+rVV10 single point with independent-particle optics (18 atoms, 48 k-points, 1 k-point for the optics, 42 empty bands): 44 s on 4 vCPUs (AMD EPYC).", "Together these used 20 vCPU-minutes."]}}